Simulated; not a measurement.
{"formula": "Pb4MgTiNb2O12", "space_group": "Pmm2", "property": "spin–orbit splittings at the band edges", "method": {"name": "r²SCAN with spin–orbit coupling", "program": "dft", "known_error": "In our tests on 11 semiconductors with no atom heavier than tellurium, r²SCAN's split-off energies were typically 5% under the measured ones (in Carrier and Wei, arXiv:cond-mat/0403409), while its gaps are usually too narrow, and its spin splittings have had only one test against measurement (Sakano et al., arXiv:1205.3005)."}, "notes": ["The bands, and so the gap, were made self-consistent with spin–orbit coupling, with no atom moved.", "Coordinates of k are in the reciprocal axes of the conventional cell.", "The remaining notes are on the crystal's structure and ground state.", "The gap in r²SCAN is typically 20 to 30% too narrow, by our tests."], "values": {"r²SCAN_gap_without_the_coupling_eV": 2.87, "r²SCAN_gap_with_the_coupling_eV": 2.83, "valence_top_at": "near k = (0, 0.02, 0)", "conduction_bottom_at": "Γ", "valence_spin_splitting_meV": 14, "valence_spin_splitting_coefficient_α_eV_Å": 0.42, "conduction_spin_splitting_meV": 0, "conduction_spin_splitting_coefficient_α_eV_Å": "under 0.05"}, "structure": {"cell": {"a": 5.718, "b": 7.947, "c": 5.818}, "sites": [["Pb", "2g", 0, 0.2451, 0], ["Pb", "2h", 0.5, 0.2304, 0.4947], ["Mg", "1a", 0, 0, 0.4502], ["Ti", "1d", 0.5, 0.5, 0.9716], ["Nb", "1b", 0, 0.5, 0.4716], ["Nb", "1c", 0.5, 0, 0.947], ["O", "2e", 0.248, 0, 0.1648], ["O", "2e", 0.2705, 0, 0.6753], ["O", "2f", 0.2497, 0.5, 0.165], ["O", "2f", 0.2534, 0.5, 0.675], ["O", "2g", 0, 0.26, 0.4023], ["O", "2h", 0.5, 0.2539, 0.9184]], "relaxed_in": "r²SCAN", "starting_structure": "a calculated one from the Materials Project"}, "ground_state": {"method": "r²SCAN", "program": "dft", "energy_above_hull_meV_per_atom": 19, "magnetic_order": "none"}, "notes_on_the_results": {"notes": ["Without the coupling, the conduction edge at Γ has three levels within 277 meV. With it, the second pair of levels there lies 179 meV higher than the first, and the third 290 meV higher. The closest fit to one threefold level has a split-off energy of 118 meV, with the reverse of the coupling's sign in p orbitals. That doesn't count as a value, since the fit misses one of the levels by 28 meV.", "Without the coupling, the valence edge isn't a threefold level that lies clear of the other bands, so it gets no split-off energy.", "Spins at the valence edge: the band's two branches lie 14 meV apart. The edge lies 0.016 Å⁻¹ from Γ, where time reversal makes them meet, and 3.5 meV higher than the band there. Near Γ they part by 2αk, with a linear coefficient α of 0.42 eV Å along [0 1 0], 0.15 along [1 0 0], and next to nothing at right angles to both. The spins mix Rashba's pattern with Dresselhaus's. Their component along any one axis makes up at most 88% of their squared length, with each direction of k weighted by its splitting squared. Rashba's pattern makes up 82% of the spins' squared length, with the same weights.", "Spins at the conduction edge: the band's two branches lie within 1 meV of each other. Near Γ they have no splitting that is linear in k, or one with a coefficient under 0.05 eV Å. The fit gives about 0.038, which is too small to be resolved here.", "The remaining notes are on the crystal's structure and ground state.", "Another structure of this formula, one from the Materials Project in space group Cc, lies 6 meV per atom below the crystal."]}, "run_times": {"this_property": ["r²SCAN+SOC single point with band energies (20 atoms, 36 k-points, with a search for the band edges over many further k-points): 79 s on 16 vCPUs (Intel Xeon)."]}}